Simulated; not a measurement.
{"formula": "Cu3Ag", "space_group": "P2_1/m", "property": "Bader charges", "method": {"name": "r²SCAN, with Bader's analysis of the density", "program": "our DFT code", "known_error": "In our tests on over 100 crystals, our DFT code's and VASP's mean charges of an element differed by 0.01 e in the median, and by about 0.3 e at most, in perchlorates, where our DFT code's match a calculation with all the electrons."}, "notes": ["A Bader charge is not an oxidation state: in a salt it's usually smaller, and in an alloy it also counts how the atoms share the space.", "Our own script averages the atoms' charges, and gives any maximum of the density on a bond between two like atoms of a non-metal or metalloid to those atoms.", "Electrons between the atoms, as in an electride, count as an atom's unless the density has a maximum there."], "caution": "The crystal's structure or ground state is in some doubt; see the notes after the results.", "values": {"mean_charges_e": {"Cu": 0.03, "Ag": -0.1}, "mean_basin_volumes_Å3": {"Cu": 12.1, "Ag": 15.6}}, "structure": {"cell": {"a": 5.365, "b": 2.693, "c": 7.191, "beta": 90.62}, "sites": [["Cu", "2e", 0.1101, 0.25, 0.3843], ["Cu", "2e", 0.1231, 0.25, 0.8624], ["Cu", "2e", 0.6361, 0.25, 0.3907], ["Ag", "2e", 0.6322, 0.25, 0.862]], "relaxed_in": "r²SCAN", "starting_structure": "a calculated one from the Open Quantum Materials Database"}, "ground_state": {"method": "r²SCAN", "program": "our DFT code", "energy_above_hull_meV_per_atom": 93, "magnetic_order": "none"}, "notes_on_the_results": {"notes": ["The remaining notes are on the crystal's structure and ground state.", "Another structure of this formula, one from OQMD in space group P4/nmm, lies 36 meV per atom below the crystal."]}, "run_times": {"this_property": ["Our DFT code, r²SCAN single point with Bader charges (8 atoms, 810 k-points): 16 s on 16 vCPUs (AMD EPYC)."]}}